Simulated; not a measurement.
{"formula": "HfCrFeAl", "space_group": "F-43m", "property": "relaxed structure and formation energy", "method": {"name": "r²SCAN", "program": "dft", "known_error": "On alloys and other crystals with few anions or none in our tests, it missed measured formation enthalpies by 0.05 eV per atom and volumes by 1.5% on average."}, "notes": ["A learned potential took the relaxation's first steps, and DFT finished it. No distortion of lower symmetry was looked for, except any that an order of spins or orbitals brings, so the crystal may be unstable against one.", "The values with spin–orbit coupling rest on a further run, with no atom moved and the spins started along c. All the others leave it out.", "The hull is built from a list of measured and predicted phases of these elements, in the same method. Most of those were relaxed by a learned potential and then loosely by DFT, which in a few left the potential's cell as it was.", "In our tests the cohesive energies of 22 transition metals missed by 0.4 eV per atom on average, and a compound carries its elements' errors in proportion.", "Our list of phases has no other structure of this formula, so none was compared.", "r²SCAN puts the magnetic metals Cr, Fe and Co too low in energy beside many of their compounds, so one that has been made can seem unstable, most of all where that element is among its competing phases. In our tests, the formation energies of CoSb, Co₂P, Zr₂Co, HfCo₂, FeGe, FeSi and Cr₃Si lay about 0.1 to 0.2 eV per atom above measured ones, but those of Pt's alloys with Cr or Fe (CrPt₃, FePt, FePt₃ and Fe₃Pt) lay about as far below.", "In an intermetallic compound, boride, carbide or silicide of a transition metal, the gap in r²SCAN can be too wide as well as too narrow.", "r²SCAN can choose the wrong magnetic order, or give one to a crystal that really has none."], "values": {"formation_energy_eV_per_atom": -0.217, "energy_above_hull_meV_per_atom": 84, "cohesive_energy_eV_per_atom": 4.74, "band_gap_eV": 0.92, "gap_is_direct": false, "least_direct_gap_eV": 1.1, "density_g_per_cm3": 8.84, "volume_Å3_per_atom": 14.71, "magnetic_order": "ferrimagnetic", "kind_of_order_is_decided_in_this_method": true, "net_moment_μB_per_formula_unit": 3.0, "formation_energy_with_spin_orbit_eV_per_atom": -0.22, "band_gap_with_spin_orbit_eV": 0.89, "dimensions_of_bonding": 3, "is_polar": false, "nearest_neighbours_Å": {"Cr–Al": 2.67, "Hf–Cr": 2.67, "Hf–Fe": 2.67}, "neighbours": {"Hf": "4 Fe at 2.67 Å, 4 Cr at 2.67 Å and 6 Al at 3.09 Å", "Cr": "4 Hf at 2.67 Å, 4 Al at 2.67 Å and 6 Fe at 3.09 Å", "Fe": "4 Hf at 2.67 Å, 4 Al at 2.67 Å and 6 Cr at 3.09 Å", "Al": "4 Cr at 2.67 Å, 4 Fe at 2.67 Å and 6 Hf at 3.09 Å"}, "lowest_mixture_of_other_formulas": [{"formula": "Hf2FeAl3", "space_group": "P6_3/mmc", "share_of_atoms": 0.375, "formation_energy_eV_per_atom": -0.466, "structure_is_from": "Alexandria"}, {"formula": "Hf2Fe3Al", "space_group": "P6_3/mmc", "share_of_atoms": 0.375, "formation_energy_eV_per_atom": -0.335, "structure_is_by_analogy": true}, {"formula": "Cr", "share_of_atoms": 0.25}], "energy_above_that_mixture_meV_per_atom": 84}, "structure": {"cell": {"a": 6.174}, "sites": [["Hf", "4a", 0, 0, 0], ["Cr", "4c", 0.25, 0.25, 0.25], ["Fe", "4d", 0.75, 0.75, 0.75], ["Al", "4b", 0.5, 0.5, 0.5]], "relaxed_in": "r²SCAN", "before_relaxation": {"source": "a calculated one from the Open Quantum Materials Database", "space_group": "F-43m", "cell": {"a": 6.139}, "sites": [["Hf", "4a", 0, 0, 0], ["Cr", "4c", 0.25, 0.25, 0.25], ["Fe", "4d", 0.75, 0.75, 0.75], ["Al", "4b", 0.5, 0.5, 0.5]]}}, "notes_on_the_results": {"notes": ["The formation energy is relative to hcp Hf, antiferromagnetic bcc Cr, ferromagnetic bcc Fe and fcc Al.", "The band gap runs from the top of the valence bands at Γ in the majority spin to the bottom of the conduction bands at a point near k = (0.51, 0.51, 0) in the other. The least direct gap within one spin lies at Γ. Here k is in the reciprocal axes of the conventional cell."]}, "run_times": {"relaxation_and_ground_state": ["The learned potential PET-OMat, first guess at the structure, which DFT may not use (4 atoms): 7 s on 4 vCPUs (Intel Xeon).", "r²SCAN single point, 16 runs (spin-polarised): from 7 s (4 atoms, 6×6×6 k-mesh) to 3.0 min (16 atoms, 256 k-points) on 4 vCPUs, summing to 14 min.", "r²SCAN relaxation (4 atoms, 7×7×7 k-mesh, spin-polarised, 4 steps): 36 s on 4 vCPUs (Intel Xeon).", "r²SCAN relaxation (16 atoms, 5×5×5 k-mesh, spin-polarised, 4 steps): 1.8 min on 16 vCPUs (AMD EPYC).", "r²SCAN single point with band energies, 2 runs (4 atoms, 9×9×9 k-mesh, spin-polarised): 21 s (bands at 9 k-points) and 28 s (bands at 75 k-points) on 4 vCPUs (Intel Xeon).", "r²SCAN+SOC single point with band energies (4 atoms, 6×6×6 k-mesh, bands at 11 k-points): 40 s on 4 vCPUs (Intel Xeon).", "Together these used 94 vCPU-minutes."]}}